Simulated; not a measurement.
{"formula": "RuCuGa2", "space_group": "P4/mmm", "property": "electric field gradients and quadrupole couplings", "method": {"name": "r²SCAN", "program": "dft", "known_error": "In our tests on 74 crystals, 83 quadrupole couplings of various elements lay typically 10% from the measured ones, and within 25% four times in five, though small ones can be far off."}, "notes": ["The gradients are for atoms at rest. Vzz is the tensor's principal value of largest size. A coupling is the size of eQVzz/h, for the isotope's tabulated quadrupole moment Q (Stone, IAEA, INDC(NDS)-0833, 2021)."], "caution": "Some of these results are doubtful; see the notes after them.", "structure": {"cell": {"a": 3.11, "c": 5.539}, "sites": [["Ru", "1a", 0, 0, 0], ["Cu", "1b", 0, 0, 0.5], ["Ga", "2h", 0.5, 0.5, 0.248]], "relaxed_in": "r²SCAN", "starting_structure": "a calculated one from the Alexandria database"}, "values": {"sites": {"Ru": {"Vzz_1e21_V_per_m2": -0.89, "asymmetry": 0.0, "isotope": "101Ru", "quadrupole_coupling_size_MHz": 9.86, "highest_NQR_line_MHz": 2.96}, "Cu": {"Vzz_1e21_V_per_m2": -3.78, "asymmetry": 0.0, "Vzz_axis": "along c (towards a neighbouring Ru)", "isotope": "63Cu", "quadrupole_coupling_size_MHz": 20.1, "highest_NQR_line_MHz": 10.1}, "Ga": {"Vzz_1e21_V_per_m2": 0.37, "asymmetry": 0.0, "isotope": "69Ga", "quadrupole_coupling_size_MHz": 1.53, "highest_NQR_line_MHz": 0.765}}}, "ground_state": {"method": "r²SCAN", "program": "dft", "energy_above_hull_meV_per_atom": 102, "magnetic_order": "none"}, "notes_on_the_results": {"notes": ["By Löwdin's projections, Cu's d orbitals hold 9.71 electrons, and dxy + dx²−y² − (dxz + dyz)/2 − dz² is +0.02, with z along the axis of Vzz. These counts move charge from anions to cations, so they compare only between sites with like neighbours, and to about 0.03 electron. A positive imbalance makes Vzz more positive, but uneven p orbitals, which aren't counted, often outweigh it.", "At Ru and Ga, a coarser mesh of k-points may change the gradient by up to a quarter, or by 0.04 × 10²¹ V/m² where it is small."]}, "run_times": {"this_property": ["r²SCAN single point with electric field gradients (4 atoms, 18,144 k-points): 24 s on 16 vCPUs (Intel Xeon).", "r²SCAN single point with electric field gradients (4 atoms, 7,220 k-points): 47 s on 4 vCPUs (Intel Xeon).", "r²SCAN single point (4 atoms, 3,872 k-points): 39 s on 4 vCPUs (Intel Xeon).", "Together these used 12 vCPU-minutes."]}}